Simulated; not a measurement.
{"formula": "Mn7SiO12", "space_group": "I4_1/acd", "property": "relaxed structure and ground state", "method": {"name": "PBE", "program": "dft", "in_general": "The crystal is relaxed with density functional theory in a plane-wave PAW code, using PBE, a GGA functional, with spin. DFT starts from a learned potential's guess (PET-MAD or PET-OMat) where that lies near the starting structure, and from the starting structure too where the guess goes far. A few collinear magnetic orders are tried wherever a moment survives, and the relaxation keeps the starting symmetry unless such an order lowers it. All this is at 0 K, for perfectly ordered crystals, without zero-point energy, spin–orbit coupling, a Hubbard U or long-range dispersion forces."}, "structure": {"origin_choice": 2, "cell": {"a": 9.53, "c": 18.71}, "sites": [["Mn", "8b", 0, 0.25, 0.125], ["Mn", "16c", 0, 0, 0], ["Mn", "16e", 0.0364, 0, 0.25], ["Mn", "16f", 0.2308, 0.4808, 0.125], ["Si", "8a", 0, 0.25, 0.375], ["O", "32g", 0.0723, 0.1303, 0.9258], ["O", "32g", 0.0959, 0.1013, 0.6929], ["O", "32g", 0.1479, 0.068, 0.056]], "relaxed_in": "PBE", "starting_structure": "a measured one from the Crystallography Open Database", "before_relaxation": {"space_group": "I4_1/acd", "origin_choice": 2, "cell": {"a": 9.427, "c": 18.695}, "sites": [["Mn", "8b", 0, 0.25, 0.125], ["Mn", "16c", 0, 0, 0], ["Mn", "16e", 0.0337, 0, 0.25], ["Mn", "16f", 0.2326, 0.4826, 0.125], ["Si", "8a", 0, 0.25, 0.375], ["O", "32g", 0.078, 0.134, 0.9254], ["O", "32g", 0.105, 0.1003, 0.6961], ["O", "32g", 0.1452, 0.0734, 0.0568]]}}, "values": {"volume_Å3_per_atom": 10.62, "density_g_per_cm3": 4.73, "formation_energy_eV_per_atom": -1.785, "band_gap_eV": 0.17, "least_direct_gap_eV": 0.18, "magnetic_order": "antiferromagnetic", "net_spin_moment_μB_per_formula_unit": 0.0, "largest_atomic_spin_moment_μB": 3.88}, "measured": ["Measured at an unlisted temperature: a = 9.427 Å and c = 18.695 Å (Miletich et al., Physics and Chemistry of Minerals, 1998; COD 9006542). The relaxed volume is 2.3% larger. In the measured cell, the relaxed fractional coordinates put every atom within 0.11 Å of its measured place."], "notes_on_the_results": {"notes": ["Relaxed Mn₇SiO₁₂: space group I4_1/acd, 80 atoms in the primitive cell, 10.62 Å³ per atom, 4.73 g/cm³", "Neighbours: Mn1 has 8 O (4 at 2.11 and 4 at 2.58 Å). Mn2 and Mn4 have 6 O (4 at 1.87 to 1.99 and 2 at 2.28 to 2.30 Å) [MnO₆ octahedron, uneven bonds, angles 81 to 101°]. Mn3 has 6 O (2 at 1.91, 2 at 1.99 and 2 at 2.33 Å). Si has 4 O at 1.64 Å [SiO₄ tetrahedron]. O1 has 1 Si at 1.64 Å and 3 Mn (1 at 1.99, 1 at 2.28 and 1 at 2.33 Å). O2 has 4 Mn at 1.91 to 2.30 Å. O3 has 4 Mn (3 at 1.87 to 1.99 and 1 at 2.58 Å). The shortest Mn–Mn distance is 3.11 Å and Mn–Si 3.34 Å.", "Formation energy: −1.785 eV per atom, from α-Mn (space group I-43m, taken as ferrimagnetic, unlike the real metal), Si (space group Fd-3m) and O₂ molecules.", "Magnetism: antiferromagnetic, with no net moment. Spins are parallel out to 3.13 Å, and opposed in half of the Mn2–Mn4 pairs at 3.22 Å and in half of the Mn3–Mn4 pairs at 3.23 Å. The moments within atomic spheres, whose radii are about 0.4 of each atom's shortest bond and so grow with it, are Mn1 ±3.88; Mn2 ±3.07; Mn3 ±3.25 and ±3.07; Mn4 ±3.19; O1 ±0.09 and ±0.02; O2 0.00; O3 0.00 μB.", "This is the lowest state found from 80 collinear starts. On the structure relaxed from parallel spins, rougher runs with fewer k-points give the states these energies in meV per Mn, by the share of pairs that are opposed: this order (none of Mn1–Mn4 at 3.11 Å, none of Mn2–Mn3 at 3.13 Å, half of Mn2–Mn4 at 3.22 Å and half at 3.49 Å), −18.1; none of Mn1–Mn4 at 3.11 Å, all of Mn2–Mn3 at 3.13 Å, all of Mn2–Mn4 at 3.22 Å and all at 3.49 Å, −15.3; half of Mn1–Mn4 at 3.11 Å, 1/4 of Mn2–Mn3 at 3.13 Å, none of Mn2–Mn4 at 3.22 Å and half at 3.49 Å, −13.8; all of Mn1–Mn4 at 3.11 Å, half of Mn2–Mn3 at 3.13 Å, half of Mn2–Mn4 at 3.22 Å and half at 3.49 Å, −9.4; parallel, 0. With each relaxed and with the full k-points, this state lies 25 meV per Mn below parallel spins. The list leaves out further states, from −12.3 up.", "This order shifts atoms by up to 0.08 Å, which is averaged out in the structure above. Before that averaging, half of Mn1 has 8 O (4 at 2.11 to 2.12 and 4 at 2.57 to 2.60 Å) and half has 8 O (4 at 2.11, 2 at 2.49 and 2 at 2.67 Å); Mn2 has 6 O (4 at 1.87 to 1.99 and 2 at 2.29 to 2.33 Å); half of Mn3 has 6 O (2 at 1.90, 2 at 1.99 and 2 at 2.33 Å) and half has 6 O (4 at 1.93 to 2.00 and 2 at 2.33 Å).", "Band gap (PBE): 0.17 eV, indirect, from the zone-boundary point k = (0.5, 0.5, 0) to a point near k = (0.29, 0.29, 0.08). At their nearest, the two edges' k-points lie 0.20 Å⁻¹ apart. The least direct gap is 0.18 eV, at a point near k = (0.38, 0.38, 0.08). Here k is in the reciprocal axes of the conventional cell."]}, "run_times": {"this_calculation": ["The learned potential PET-OMat, first guess at the structure, which DFT may not use (80 atoms): 14 s on 4 vCPUs (AMD EPYC).", "PBE single point, 86 runs (spin-polarised): from 11 s (80 atoms, 16 k-points, light settings) to 3.7 min (80 atoms, 4×4×4 k-mesh) on 16 vCPUs, summing to 62 min.", "PBE relaxation, 3 runs (80 atoms, spin-polarised): from 61 s (3×3×3 k-mesh, 7 steps) to 4.4 min (3×3×3 k-mesh, 9 steps) on 16 vCPUs, summing to 7.0 min.", "PBE single point with band energies, 2 runs (80 atoms, 4×4×4 k-mesh, spin-polarised): 3.3 min (bands at 38 k-points) and 3.5 min (bands at 44 k-points) on 16 vCPUs (AMD EPYC).", "Together these used 20 vCPU-hours."]}}